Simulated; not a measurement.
{"formula": "MgF2", "space_group": "P4_2/mnm", "property": "the elastic constants, and the bulk, shear and Young's moduli", "method": {"name": "small strains, starting from the crystal as relaxed in LDA", "program": "our DFT code", "run_in": "LDA", "as_run": ["Our DFT code strained the relaxed crystal, in LDA."], "in_general": "The cell is strained slightly along each independent direction, its atoms are relaxed, and the elastic constants are read from the stresses, in the ground state's own method and magnetic order. The moduli are Hill's means for a dense polycrystal at 0 K. They say how a perfect crystal gives at first, and nothing of when it yields or breaks. Our DFT code, VASP or ABINIT gives the forces and stresses, and our own scripts fit the constants to them. Outside our DFT code they also relax the atoms, and they correct VASP's stress for its cutoff."}, "notes": ["Our DFT code strained the relaxed crystal, in LDA."], "structure": {"cell": {"a": 4.555, "c": 3.012}, "sites": [["Mg", "2a", 0, 0, 0], ["F", "4f", 0.303, 0.303, 0]], "relaxed_in": "LDA", "starting_structure": "a measured one from the Crystallography Open Database"}, "values": {"bulk_modulus_in_GPa": 112, "shear_modulus_in_GPa": 53, "Young's_modulus_in_GPa": 138}, "notes_on_the_results": {"notes": ["Elastic constants in GPa (atoms relaxed under strains of about 1%, x along a and y in the plane of a and b): C₁₁ = 148, C₁₂ = 106, C₁₃ = 72.3, C₃₃ = 215, C₄₄ = 55.4, C₆₆ = 107.", "A polycrystal, by Hill's mean: bulk modulus 112 GPa, shear modulus 53.4 GPa, Young's modulus 138 GPa, Poisson's ratio 0.29."]}, "run_times": {"this_calculation": ["Our DFT code, LDA relaxation in a fixed cell for the elastic constants, 5 runs (6 atoms, 300 k-points): from 2 s (1 step) to 13 s (5 steps) on 4 vCPUs (Intel Xeon), summing to 38 s."]}}